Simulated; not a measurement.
{"formula": "V4Fe", "space_group": "C2/m", "property": "magnetic ground state among collinear orders", "method": {"name": "r²SCAN", "program": "dft", "known_error": "On metals of V to Ni other than oxides and halides in our tests, it told rightly whether a magnet has a net moment or is an antiferromagnet in 82 of 96, made strong magnets' net moments 14% too large on average, and gave moments to 13 of 22 that have no magnetic order. Its competing phases and elements may have used any of our builds. Put on one zero, their energies agreed within 0.13 meV per atom in nine of ten, but about one magnetic run in fifty ended in another state."}, "notes": ["The moments are spins alone, and a site's is that within a sphere whose radius is about 0.4 of its atom's shortest bond.", "A label such as V1 counts that element's sites, in the structure's order.", "Moments that are too large can reverse the polarisation's sign, as they do in iron.", "r²SCAN puts the magnetic metals Cr, Fe and Co too low in energy beside many of their compounds, so one that has been made can seem unstable, most of all where that element is among its competing phases.", "In our tests r²SCAN made most magnetic metals' net moments too large, a few by over half. A weak moment can be several times too large, and even a large one may not be real."], "caution": "Some of these results are doubtful; see the notes after them.", "values": {"magnetic_order": "ferrimagnetic", "kind_of_order_is_decided_in_this_method": false, "net_moment_μB_per_formula_unit": 0.37, "magnetisation_T": 0.067, "site_moments_μB": {"V1": 0.18, "V2": 0.6, "Fe": -1.69}, "spin_polarisation_at_fermi_level_percent": -32, "list_of_orders": [{"order": "the ground state's order (spins opposed in none of the V2–V2 pairs at 2.48 Å, all of the Fe–V2 pairs at 2.52 Å, none of the Fe–Fe pairs at 2.59 Å, none at 4.12 Å and none of the V2–V2 pairs at 4.17 Å)", "energy_meV_per_magnetic_atom": 0}, {"order": "spins opposed in none of the V2–V2 pairs at 2.48 Å, all of the Fe–V2 pairs at 2.52 Å, none of the Fe–Fe pairs at 2.59 Å, none at 4.12 Å and 2/3 of the V2–V2 pairs at 4.17 Å", "energy_meV_per_magnetic_atom": 3.2}, {"order": "spins opposed in all of the V2–V2 pairs at 2.48 Å, all of the Fe–V2 pairs at 2.52 Å, all of the Fe–Fe pairs at 2.59 Å, none at 4.12 Å and 2/3 of the V2–V2 pairs at 4.17 Å (0.8 μB on V)", "energy_meV_per_magnetic_atom": 13.2}]}, "structure": {"cell": {"a": 12.001, "b": 4.126, "c": 2.586, "beta": 98.04}, "sites": [["V", "4i", 0.2005, 0, 0.8061], ["V", "4i", 0.4022, 0, 0.6023], ["Fe", "2a", 0, 0, 0]], "relaxed_in": "r²SCAN", "starting_structure": "a calculated one from the Alexandria database"}, "ground_state": {"method": "r²SCAN", "program": "dft", "energy_above_hull_meV_per_atom": 41}, "notes_on_the_results": {"notes": ["By their coarse meshes of k-points, the list's energies can be several meV off.", "The polarisation is averaged over about 0.1 eV, and is negative since it favours the minority spin.", "The magnetic order is undecided, since the lowest states are too close to rank with confidence. One of them has opposed spins and no net moment, and the values are for another. Spins are parallel out to 2.48 Å, and opposed in all of the Fe–V2 pairs at 2.52 Å and in none of the Fe–Fe pairs at 2.59 Å. That leaves out the V atoms with smaller moments.", "This is the lowest state found from 35 collinear starts. The list's distances and energies, per magnetic atom, are from rougher runs with fewer k-points, on the structure relaxed from parallel spins. Some spins of a parallel start turned over by themselves, so there is no relaxed parallel state to compare with. The list leaves out further states, from +15.4 up. The atoms that count as magnetic here are half of the V and all of the Fe."]}}